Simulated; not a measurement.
{"property": "segregation of a dopant, solute or vacancy to a planar fault", "host": "Au", "host_structure": "fcc", "fault": "intrinsic stacking fault on (1 1 1)", "guest": "Sb on a site of Au", "series": ["Guests on sites of Au at the intrinsic stacking fault on (1 1 1) in fcc Au"], "definition": "A segregation energy is that of the cell with the guest at a site, less that with it at the reference, 13.1 Å from the fault's middle. A negative one means that the fault binds the guest.", "method": "r²SCAN in VASP 6.6.1, with plane waves and PAW, in a fixed periodic cell of 132 sites, in which the faults lie 26 Å apart and the guest 10.1 Å from its images. The learned potential PET-MAD, which knows no charge, relaxed 15 starts, with the guest or its neighbours pushed off each site. r²SCAN relaxed every atom, from each ideal site, with no shake to break a start's symmetry. It took the PAW files Au and Sb_GW, and our own optimiser moved the atoms. Any Bader charges are critic2's, on VASP's grid, and any moments are within the PAW spheres. The plane waves had a cutoff of 350 eV, with Gaussian smearing of 0.2 eV, and energies are taken to zero width. It was relaxed on 4×4×1 k-points, and its energy is on 6×6×2. Each final structure was run with and without spin, on the coarser mesh, and the lower state kept. PBEsol and RPBE repeated the main sites as single points on r²SCAN's structures, at 350 and 350 eV. The structures were scaled by 0.989 for PBEsol and 1.017 for RPBE, which brings the pure host to that functional's own volume. There is no spin–orbit coupling, and no vibration or temperature. Neighbours are listed out to 3.56 Å, or to 1.22 times the nearest one's distance if that is more. The clean fault's and the perfect crystal's values are from smaller cells, with their own meshes and cutoffs.", "known_errors": "No segregation energy has been checked directly. The changes that they imply in an intrinsic fault's energy missed their check against four measured alloys of Cu and Ag, with 5 to 10% of solute: all fell, as measured, but the median error was 75% (8 mJ/m²), and the three of Cu fell too far. Wider or longer cells, or denser k-meshes, moved the energies of ten substitutional solutes in nonmagnetic elemental metals by 0.005 eV (5%) on average, and at most by 0.02. Larger cells weren't tried in compounds. A search with three times the starts and no symmetry changed one of 13 cases drawn at random, none of them an interstitial, by over 0.01 eV. That was Ni in TiN, by 0.06, which can leave its site in several directions. A metal's expansion is an estimate, corrected by the finer mesh's stress and a guessed stiffness, and can differ by 0.05 Å from its relaxed structure's. Any checks and tests that are quoted were made in another program, our DFT code, on like cells. On six nonmagnetic solutes in metals, the two programs' segregation energies differed on average by 0.005 eV (6%) in r²SCAN, and 0.006 (9%) in PBEsol and RPBE.", "segregation_energy_on_the_site_nearest_the_fault's_middle_eV": {"r2SCAN": -0.107, "PBEsol": -0.134, "RPBE": -0.088}, "agreement": "The methods agree on the sign. They span 0.046, or 42% of their mean size.", "sites": [{"height_ang": -1.2, "segregation_energy_eV": {"r2SCAN": -0.107, "PBEsol": -0.134, "RPBE": -0.088}, "r2SCAN": {"without_the_guest": {"stacking": "hexagonal", "neighbours_ang": "6 Au at 2.918, 3 Au at 2.926, 3 Au at 2.936"}, "neighbours_ang": "6 Au at 2.959, 3 Au at 2.970, 3 Au at 2.987", "move_off_the_site_ang": 0.02, "bader_charge_e": 0.7, "segregation_on_the_coarser_mesh_eV": -0.142}}, {"height_ang": -3.59, "segregation_energy_eV": {"r2SCAN": -0.053, "PBEsol": -0.068, "RPBE": -0.043}, "r2SCAN": {"without_the_guest": {"stacking": "cubic", "neighbours_ang": "9 Au at 2.918, 3 Au at 2.926"}, "neighbours_ang": "6 Au at 2.953, 3 Au at 2.968, 3 Au at 2.984", "move_off_the_site_ang": 0.02, "bader_charge_e": 0.7, "segregation_on_the_coarser_mesh_eV": -0.058}}, {"height_ang": -5.98, "segregation_energy_eV": {"r2SCAN": -0.014}, "r2SCAN": {"without_the_guest": {"stacking": "cubic", "neighbours_ang": "12 Au at 2.918"}, "neighbours_ang": "6 Au at 2.952, 6 Au at 2.968", "move_off_the_site_ang": 0.0, "bader_charge_e": 0.7, "segregation_on_the_coarser_mesh_eV": -0.02}}, {"height_ang": -10.74, "segregation_energy_eV": {"r2SCAN": 0.0}, "r2SCAN": {"without_the_guest": {"stacking": "cubic", "neighbours_ang": "12 Au at 2.918"}, "neighbours_ang": "6 Au at 2.952, 6 Au at 2.967", "move_off_the_site_ang": 0.0, "bader_charge_e": 0.7, "segregation_on_the_coarser_mesh_eV": -0.003}}, {"height_ang": -13.13, "role": "the reference", "stands_at_eV": 0.0, "r2SCAN": {"without_the_guest": {"stacking": "cubic", "neighbours_ang": "12 Au at 2.918"}, "neighbours_ang": "6 Au at 2.952, 6 Au at 2.968", "move_off_the_site_ang": 0.0, "bader_charge_e": 0.7}}], "change_in_the_fault's_energy_for_each_percent_of_those_sites_mJ_per_m2": {"about": "It's an estimate for dilute guests spread at random, with no segregation. One part sums the energies on the 6 atomic planes of Au nearest the fault, and is uncertain by about 0.7, from the reference alone. The other is from the fault's own stress, as each per cent changes the lattice by +0.134%, taken as alike along all axes.", "r2SCAN": -5.4, "its_parts": {"from_the_sites": -7.5, "from_the_lattice": 2.2}}, "relaxation_volume_at_the_reference_from_the_cell's_pressure_r2SCAN_ang3": 7.1, "clean_fault_r2SCAN": {"energy_mJ_per_m2": 30.9, "expansion_along_the_normal_ang": 0.04, "volume_for_each_site_ang3": 17.6}, "perfect_crystal_r2SCAN": {"space_group": "Fm-3m (225)", "unstrained_cell_to_which_the_indices_refer": {"a_ang": 4.127, "b_ang": 4.127, "c_ang": 4.127, "alpha": 90.0, "beta": 90.0, "gamma": 90.0}, "bulk_modulus_at_fixed_shape_and_sites_GPa": 155}, "structures_r2SCAN": {"about": "The atoms are those nearest the guest, in Å from it, with z along the fault's normal.", "cell_ang": [[8.754, -5.054, 0.0], [0.0, 10.108, 0.0], [0.0, 0.0, 26.255]], "at_a_height_of_-1.2_ang": ["Sb 0.000 0.000 0.000", "Au 1.488 2.558 -0.021", "Au 2.959 0.009 -0.021", "Au -1.472 -2.567 -0.021", "Au 1.472 -2.567 -0.021", "Au -2.959 0.009 -0.021", "Au -1.488 2.558 -0.021", "Au 1.481 0.855 2.428", "Au 0.000 -1.710 2.428", "Au -1.481 0.855 2.428", "Au 1.476 0.852 -2.454", "Au 0.000 -1.704 -2.454", "Au -1.476 0.852 -2.454", "Au -2.911 -1.681 2.394", "Au 2.911 -1.681 2.394", "Au 0.000 3.361 2.394", "Au -2.911 -1.681 -2.425", "Au 2.911 -1.681 -2.425", "Au 0.000 3.361 -2.425", "Au 0.000 0.000 4.798", "Au -4.368 -2.522 -0.024", "Au 0.000 5.044 -0.024", "Au 4.368 -2.522 -0.024", "Au 1.457 -4.227 2.400", "Au -2.932 3.375 2.400", "Au 1.457 -4.224 -2.435", "Au -2.929 3.373 -2.435", "Au -1.459 -0.843 -4.823", "Au 0.000 1.685 -4.823", "Au 1.459 -0.843 -4.823"], "at_the_reference": ["Sb 0.000 0.000 0.000", "Au 1.476 2.557 0.000", "Au 2.952 0.000 0.000", "Au -1.476 -2.557 0.000", "Au 1.476 -2.557 0.000", "Au -2.952 0.000 0.000", "Au -1.476 2.557 0.000", "Au 1.478 0.853 -2.428", "Au -1.478 -0.853 2.428", "Au 1.478 -0.853 2.428", "Au 0.000 -1.706 -2.428", "Au 0.000 1.706 2.428", "Au -1.478 0.853 -2.428", "Au 2.921 1.686 2.401", "Au -2.921 -1.686 -2.401", "Au 0.000 -3.373 2.401", "Au 2.921 -1.686 -2.401", "Au -2.921 1.686 2.401", "Au 0.000 3.373 -2.401", "Au -4.377 -2.527 0.000", "Au 0.000 5.054 0.000", "Au -4.377 2.527 0.000", "Au 2.924 -3.373 2.400", "Au 1.460 -4.219 -2.400", "Au -1.460 4.219 2.400", "Au -2.924 3.374 -2.400", "Au 1.461 0.843 4.793", "Au -1.461 -0.843 -4.793", "Au 0.000 -1.687 4.793", "Au 1.461 -0.843 -4.793"]}, "run_times": ["r²SCAN relaxation of the perfect crystal, in VASP (1 atoms): 424 s on 16 vCPUs (AMD EPYC).", "r²SCAN relaxation of a fault, with single points of it and of the perfect crystal, in VASP (11 atoms): 1,993 s on 32 vCPUs (AMD EPYC).", "a search of a guest's sites and forms on the learned potential PET-MAD (132 atoms): 76 s on 16 vCPUs (AMD EPYC).", "r²SCAN runs of the wide cell without a guest, in VASP, 2 runs (132 atoms): 4,274 to 7,513 s each on 32 vCPUs (AMD EPYC).", "r²SCAN relaxation and single point of a guest at one site, in VASP, 5 runs (132 atoms): 4,292 to 9,645 s each on 32 vCPUs (AMD EPYC).", "PBEsol search for the perfect crystal's volume, in VASP (1 atoms): 59 s on 16 vCPUs (Intel Xeon).", "PBEsol single points on r²SCAN's structures, in VASP, 3 runs (132 atoms): 2,391 to 3,141 s each on 32 vCPUs (AMD EPYC).", "RPBE search for the perfect crystal's volume, in VASP (1 atoms): 77 s on 16 vCPUs (Intel Xeon).", "RPBE single points on r²SCAN's structures, in VASP, 3 runs (132 atoms): 3,510 to 4,367 s each on 32 vCPUs (AMD EPYC)."]}